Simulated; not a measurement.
{"formula": "Mg2Ag3Sn", "space_group": "P2/m", "property": "Bader charges", "method": {"name": "r²SCAN, with Bader's analysis of the density", "program": "our DFT code", "known_error": "In our tests on over 100 crystals, our DFT code's and VASP's mean charges of an element differed by 0.01 e in the median, and by about 0.3 e at most, in perchlorates, where our DFT code's match a calculation with all the electrons."}, "notes": ["Sites are numbered by element in the order of the structure's list, and are given only where an element's atoms differ by 0.05 e or more.", "A Bader charge is not an oxidation state: in a salt it's usually smaller, and in an alloy it also counts how the atoms share the space.", "Our own script averages the atoms' charges, and gives any maximum of the density on a bond between two like atoms of a non-metal or metalloid to those atoms.", "Electrons between the atoms, as in an electride, count as an atom's unless the density has a maximum there.", "The values leave out spin–orbit coupling."], "values": {"mean_charges_e": {"Mg": 1.57, "Ag": -0.99, "Sn": -0.15}, "charges_of_unlike_sites_e": {"Ag1": -1.11, "Ag2": -0.93}, "mean_basin_volumes_Å3": {"Mg": 6.4, "Ag": 25.7, "Sn": 24.6}}, "structure": {"cell": {"a": 4.858, "b": 6.469, "c": 7.65, "beta": 108.05}, "sites": [["Mg", "1a", 0, 0, 0], ["Mg", "1b", 0, 0.5, 0], ["Mg", "2m", 0.3716, 0, 0.6673], ["Ag", "2j", 0.5, 0.2317, 0], ["Ag", "4o", 0.1208, 0.2329, 0.3312], ["Sn", "2n", 0.3792, 0.5, 0.6808]], "relaxed_in": "r²SCAN", "starting_structure": "a calculated one from the Alexandria database"}, "ground_state": {"method": "r²SCAN", "program": "our DFT code", "energy_above_hull_meV_per_atom": 53, "magnetic_order": "none"}, "run_times": {"this_property": ["Our DFT code, r²SCAN single point with Bader charges (12 atoms, 400 k-points): 21 s on 16 vCPUs (AMD EPYC)."]}}